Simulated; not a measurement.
{"formula": "LiV(HPO4)(PO4)", "space_group": "P2_1", "property": "relaxed structure and formation energy", "method": {"name": "r²SCAN+U (U = 1 eV on V)", "program": "dft", "known_error": "On oxides and halides with a U in our tests, it missed measured formation enthalpies by 0.03 eV per atom and volumes by 1% on average. Its competing phases and elements may have used any of our builds. Put on one zero, their energies agreed within 0.13 meV per atom in nine of ten, but about one magnetic run in fifty ended in another state."}, "notes": ["A learned potential took the relaxation's first steps, and DFT finished it. No distortion of lower symmetry was looked for, except any that an order of spins or orbitals brings, so the crystal may be unstable against one.", "The hull is built from a list of measured and predicted phases of these elements, in the same method. Most of those were relaxed by a learned potential and then loosely by DFT, which in a few left the potential's cell as it was.", "The energies of the metals with a U, and of O₂, F₂ and Cl₂, each have a shift that is fitted to measured formation enthalpies.", "A label such as P1 counts that element's sites, in the structure's order.", "The formation energy is relative to bcc Li, V's fitted energy, H₂ molecules, black P (measured enthalpies usually start from red P or else from white P, which lies higher) and O₂'s fitted energy.", "In our tests on six oxides and oxyhalides of Ti or V with one d electron, the gap in r²SCAN with a U was 0.1 to 0.7 eV too narrow in three, but about 0.8 too wide in the three whose measured gaps are only 0.1 to 0.2 eV.", "r²SCAN+U can choose the wrong magnetic order, or give one to a crystal that really has none.", "A U can give moments to a compound with one d electron that really has none, as it does the metal SrVO₃, and VO₂, whose ions really pair."], "caution": "Some of these results are doubtful; see the notes after them.", "values": {"formation_energy_eV_per_atom": -2.345, "energy_above_hull_meV_per_atom": 22, "band_gap_eV": 1.14, "gap_is_direct": true, "least_direct_gap_eV": 1.14, "density_g_per_cm3": 3.06, "volume_Å3_per_atom": 10.39, "magnetic_order": "ferromagnetic", "kind_of_order_is_decided_in_this_method": true, "net_moment_μB_per_formula_unit": 1.0, "dimensions_of_bonding": 3, "is_polar": true, "nearest_neighbours_Å": {"H–O": 1.03, "P–O": 1.5, "V–O": 1.76, "Li–O": 1.9}, "neighbours": {"Li": "5 O at 1.90 to 2.14 Å [1 more O at 2.82 Å]", "V": "6 O at 1.76 to 2.07 Å [VO₆ octahedron, uneven bonds, angles 83 to 94°]", "H": "1 O at 1.03 Å, facing 1 O at 1.47 Å (O–H···O 173°)", "P1 and P2": "4 O at 1.50 to 1.58 Å", "O1": "1 H at 1.47 Å (bonded to another atom), 1 P at 1.50 Å and 1 Li at 1.90 Å", "O2, O4 and O6": "1 P at 1.53 to 1.58 Å and 1 V at 1.76 to 1.91 Å (P–O–V 132 to 165°)", "O3, O5 and O7": "1 P at 1.52 to 1.54 Å, 1 V at 1.95 to 2.07 Å and 1 Li at 1.99 to 2.10 Å", "O8": "1 H at 1.03 Å, 1 P at 1.55 Å and 1 Li at 2.14 Å"}, "shortest_distances_of_other_pairs_Å": {"Li–V": 3.07}, "lowest_mixture_of_other_formulas": [{"formula": "VP2O7", "space_group": "P-1", "share_of_atoms": 0.385, "formation_energy_eV_per_atom": -2.462, "structure_is_from": "Alexandria"}, {"formula": "LiH2PO4", "space_group": "Pna2_1", "share_of_atoms": 0.308, "formation_energy_eV_per_atom": -2.031, "structure_is_from": "the Materials Project"}, {"formula": "LiVO(PO4)", "space_group": "Pnma", "share_of_atoms": 0.308, "formation_energy_eV_per_atom": -2.584, "structure_is_from": "the Materials Project"}], "energy_above_that_mixture_meV_per_atom": 22}, "structure": {"cell": {"a": 4.817, "b": 7.884, "c": 7.365, "beta": 104.92}, "sites": [["Li", "2a", 0.1494, 0, 0.103], ["V", "2a", 0.2621, 0.6202, 0.2662], ["H", "2a", 0.2957, 0.6374, 0.7667], ["P", "2a", 0.116, 0.9653, 0.4841], ["P", "2a", 0.373, 0.2832, 0.0063], ["O", "2a", 0.0109, 0.5588, 0.6955], ["O", "2a", 0.0773, 0.452, 0.3805], ["O", "2a", 0.1098, 0.1788, 0.9005], ["O", "2a", 0.2123, 0.7882, 0.4425], ["O", "2a", 0.2718, 0.4547, 0.0598], ["O", "2a", 0.3912, 0.063, 0.6005], ["O", "2a", 0.4117, 0.8026, 0.1136], ["O", "2a", 0.495, 0.1773, 0.1863]], "relaxed_in": "r²SCAN+U (U = 1 eV on V)", "before_relaxation": {"source": "a calculated one from the Alexandria database", "space_group": "P2_1", "cell": {"a": 4.875, "b": 8.014, "c": 7.479, "beta": 105.03}, "sites": [["Li", "2a", 0.1518, 0, 0.1042], ["V", "2a", 0.2593, 0.6236, 0.265], ["H", "2a", 0.2903, 0.6372, 0.7646], ["P", "2a", 0.1165, 0.9714, 0.482], ["P", "2a", 0.3738, 0.2831, 0.0092], ["O", "2a", 0.0139, 0.5649, 0.696], ["O", "2a", 0.0744, 0.4576, 0.3828], ["O", "2a", 0.1093, 0.1801, 0.9041], ["O", "2a", 0.2101, 0.7961, 0.4375], ["O", "2a", 0.2724, 0.4529, 0.0628], ["O", "2a", 0.3912, 0.0671, 0.5961], ["O", "2a", 0.4147, 0.8027, 0.1119], ["O", "2a", 0.4966, 0.1761, 0.1857]]}}, "notes_on_the_results": {"notes": ["Through its 5 O, Li shares edges with 1 V and 1 P, and corners with 1 V and 3 P. Through its 6 O, V shares an edge with 1 Li, and corners with 1 Li and 6 P. Through its 4 O, P1 shares corners with 1 Li and 3 V. Through its 4 O, P2 shares an edge with 1 Li, and corners with 2 Li and 3 V.", "No other structure of this formula was found to lie lower.", "Occupations of the d shells' natural orbitals, out of 1 for each spin, with U = 1 eV on V: V, majority 0.99, 0.32, 0.27, 0.25, 0.23 and minority 0.28, 0.26, 0.19, 0.18, 0.10.", "The electrons with a U may settle in several states, and this is the lowest that a search found in this cell.", "The band gap is direct, at the zone-boundary point k = (0.5, 0, −0.5). Both edges of the gap belong to the majority spin. Here k is in the reciprocal axes of the conventional cell."]}, "run_times": {"relaxation_and_ground_state": ["The learned potential PET-OMat, first guess at the structure, which DFT may not use (26 atoms): 7 s on 4 vCPUs (AMD EPYC).", "r²SCAN+U single point, 18 runs (spin-polarised): from 9 s (52 atoms, 12 k-points, light settings) to 1.8 min (52 atoms, 72 k-points) on 16 vCPUs, summing to 8.9 min.", "r²SCAN+U single point, 8 runs (26 atoms, light settings): from 17 s (24 k-points) to 48 s (32 k-points, spin-polarised) on 4 vCPUs (Intel Xeon), summing to 4.9 min.", "r²SCAN+U search for the lowest filling of the orbitals, 2 runs (26 atoms, 12 k-points, spin-polarised, light settings): 35 s to 2.0 min each on 4 vCPUs (Intel Xeon).", "r²SCAN+U relaxation (26 atoms, 45 k-points, spin-polarised, 8 steps): 33 s on 16 vCPUs (Intel Xeon).", "r²SCAN+U single point with band energies, 3 runs (26 atoms, 144 k-points, spin-polarised): from 26 s (bands at 20 k-points) to 56 s (bands at 17 k-points) on 16 vCPUs, summing to 2.0 min.", "Together these used 3.6 vCPU-hours."]}}